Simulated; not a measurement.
{"formula": "Y4NiZn", "space_group": "F-43m", "property": "relaxed structure and formation energy", "method": {"name": "r²SCAN", "program": "dft", "known_error": "On alloys and other crystals with few anions or none in our tests, it missed measured formation enthalpies by 0.05 eV per atom and volumes by 1.5% on average. Its competing phases and elements may have used any of our builds. Put on one zero, their energies agreed within 0.13 meV per atom in nine of ten, but about one magnetic run in fifty ended in another state."}, "notes": ["A learned potential took the relaxation's first steps, and DFT finished it. No distortion of lower symmetry was looked for, except any that an order of spins or orbitals brings, so the crystal may be unstable against one.", "The hull is built from a list of measured and predicted phases of these elements, in the same method. Most of those were relaxed by a learned potential and then loosely by DFT, which in a few left the potential's cell as it was.", "In our tests the cohesive energies of 22 transition metals missed by 0.4 eV per atom on average, and a compound carries its elements' errors in proportion.", "The states at the Fermi level are averaged over about 0.1 eV.", "A label such as Y1 counts that element's sites, in the structure's order.", "The formation energy is relative to hcp Y (ferromagnetic in r²SCAN, unlike the real metal; the moments lower that metal by about 40 meV per Y atom), ferromagnetic fcc Ni and hcp Zn.", "Our list of phases has no other structure of this formula, so none was compared."], "structure": {"cell": {"a": 13.332}, "sites": [["Y", "16e", 0.1025, 0.1025, 0.1025], ["Y", "24f", 0.3136, 0, 0], ["Y", "24g", 0.5589, 0.25, 0.25], ["Ni", "16e", 0.8932, 0.8932, 0.8932], ["Zn", "16e", 0.3269, 0.3269, 0.3269]], "relaxed_in": "r²SCAN", "before_relaxation": {"source": "a calculated one from the Alexandria database", "space_group": "F-43m", "cell": {"a": 13.372}, "sites": [["Y", "16e", 0.1027, 0.1027, 0.1027], ["Y", "24f", 0.3141, 0, 0], ["Y", "24g", 0.5587, 0.25, 0.25], ["Ni", "16e", 0.8934, 0.8934, 0.8934], ["Zn", "16e", 0.3287, 0.3287, 0.3287]]}}, "values": {"formation_energy_eV_per_atom": -0.249, "energy_above_hull_meV_per_atom": 18, "cohesive_energy_eV_per_atom": 4.02, "band_gap_eV": 0.0, "states_at_fermi_level_per_eV_per_atom": 0.84, "unenhanced_sommerfeld_coefficient_mJ_per_K2_per_mol_of_atoms": 1.99, "density_g_per_cm3": 5.38, "volume_Å3_per_atom": 24.69, "magnetic_order": "none", "dimensions_of_bonding": 3, "is_polar": false, "nearest_neighbours_Å": {"Y–Ni": 2.77, "Zn–Zn": 2.9, "Y–Zn": 3.27}, "neighbours": {"Y1": "3 Ni at 2.79 Å, 3 Zn at 3.27 Å and 6 Y (3 at 3.41 and 3 at 3.52 Å)", "Y2": "2 Zn at 3.27 Å, 10 Y (2 at 3.41, 4 at 3.52 and 4 at 3.53 Å) and 2 Ni at 3.41 Å", "Y3": "2 Ni at 2.77 Å (153° apart), 2 Zn at 3.42 Å and 10 Y (2 at 3.52, 4 at 3.53 and 4 at 3.60 Å)", "Ni": "9 Y (3 at 2.77, 3 at 2.79 and 3 at 3.41 Å)", "Zn": "3 Zn at 2.90 Å and 9 Y (6 at 3.27 and 3 at 3.42 Å) [icosahedron]"}, "lowest_mixture_of_other_formulas": [{"formula": "Y2Zn", "space_group": "Pnma", "share_of_atoms": 0.5, "formation_energy_eV_per_atom": -0.273, "structure_is_from": "OQMD"}, {"formula": "Y3Ni", "space_group": "Pnma", "share_of_atoms": 0.333, "formation_energy_eV_per_atom": -0.206, "structure_is_from": "the Materials Project"}, {"formula": "YNi", "space_group": "Pnma", "share_of_atoms": 0.167, "formation_energy_eV_per_atom": -0.374, "structure_is_from": "the Materials Project"}], "energy_above_that_mixture_meV_per_atom": 18}, "notes_on_the_results": {"notes": ["The relaxed crystal is itself among the listed phases, one from Alexandria.", "No lower state came from starting with parallel or opposed spins. The first, coarse run had moments, which died in the relaxation."]}, "run_times": {"relaxation_and_ground_state": ["The learned potential PET-OMat, first guess at the structure, which DFT may not use (24 atoms): 7 s on 4 vCPUs (Intel Xeon).", "r²SCAN single point, 13 runs (24 atoms): from 35 s (4×4×4 k-mesh, light settings) to 2.4 min (4×4×4 k-mesh, spin-polarised, light settings) on 4 vCPUs (Intel Xeon), summing to 21 min.", "r²SCAN single point, 8 runs: from 25 s (24 atoms, 4×4×4 k-mesh, spin-polarised, light settings) to 86 s (48 atoms, 32 k-points, spin-polarised, light settings) on 16 vCPUs (Intel Xeon), summing to 5.9 min.", "r²SCAN relaxation, 2 runs (24 atoms, 4×4×4 k-mesh, spin-polarised, 5 steps): 64 s to 1.8 min each on 16 vCPUs (Intel Xeon).", "r²SCAN single point with band energies (24 atoms, 5×5×5 k-mesh, bands at 32 k-points): 28 s on 16 vCPUs (Intel Xeon).", "Together these used 3.9 vCPU-hours."]}}